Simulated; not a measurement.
{"material": "Pd(111) on Mo₂C(110) (ζ-Fe₂N structure)", "family": "metal films on conducting carbides and nitrides", "design": {"metal": "Pd(111)", "substrate": "Mo2C(110)"}, "interface": "Pd(111) on Mo₂C(110) (ζ-Fe₂N structure)", "metal_structure": "fcc", "model": "A clean film on a clean face, at 0 K. It is strained to a common cell with at least six of its atoms to a layer, and never to a smaller one or a multiple of that, even where the two lattices match, so it usually meets the face at many different sites. The work of adhesion is the work to part them, or twice the metal's surface energy if that is less. The contact angle follows from it by the Young–Dupré equation.", "method": "r²SCAN+rVV10 with PAW at 450 eV, in the DFT code. The learned potential PET-MAD searched for the face's reconstruction and the film's placing, and DFT relaxed the lowest that it found, with the ceramic's lower half held and the film's outer layers rigid. There is no dipole correction. Each material's crystal and surface energy, and an insulator's band edges, were calculated once beforehand, and aren't among this design's timed runs.", "check_against_measurements": {"summary": "The work of adhesion was compared with published wetting, mostly read at second hand (Samsonov 1980, Xiao 1996, Nicholas 1998, Frage 2002, and others). Nearly all is of liquid drops, whose works were divided by 0.78, the median ratio of the liquids' measured tensions to the calculated surface energies. Only six pairs on these crystals were scored, too few for a verdict. Changes between Ag, Cu, Co and Ni on TiN were 0.89 J/m² off, against 1.68 for predicting none. The one change of substrate was 2.7 J/m² off, against a single doubtful angle for Co on ZrN, so the least change is supported only for a change of metal. On TiN and TiC, Ag, Cu, Co and Sn came out 0.5 to 1.2 J/m² too high. Pairs that reacted in the laboratory or were disputed were left out, though some are allowed here, such as Co on TiC. The angle was not scored, and the height is unchecked. Those six are all on the rock salt structure. Two that were found later, Cu on Mo₂C and Ag on Ti₂SnC, were missed by 0.1 and 0.2 J/m². The second was calculated to wet fully, so its value is just twice silver's surface energy. The other structures are unchecked, as are films of Sb, Bi and compounds.", "properties": {"work of adhesion": {"bar": "missed, with an error in a change of 1.30 J/m² where at most 0.45 was allowed, on 4 independent changes where 8 were needed", "least_change_taken_as_resolved": "1.5 J/m²"}}}, "known_limit": "The work to part is the strained film's, while the metal's surface energy is the unstrained one. The contact angle, the cap on the work of adhesion and any interface energy therefore mix the two, and may be biased where the strain changes the film's area by over 5%, as it does in this cell. The size of that bias wasn't calculated.", "work_of_adhesion_J_per_m2": 3.78, "work_to_part_J_per_m2": 4.18, "work_to_part_before_sides_relax_J_per_m2": 4.75, "work_to_part_by_PET_MAD_J_per_m2": 3.52, "given_back_as_sides_relax_J_per_m2": {"film": 0.35, "ceramic": 0.23}, "contact_angle_degrees": 0, "metal_surface_energy_J_per_m2": 1.89, "ceramic_surface_energy_mean_of_both_faces_J_per_m2": 3.33, "first_layer_above_highest_ceramic_atom_angstrom": 1.79, "first_layer_to_nearest_ceramic_atom": {"Pd–Mo": {"least_angstrom": 2.37, "mean_angstrom": 2.58, "film_atoms": 17, "film_atoms_near_the_least": 14, "near_means_within_angstrom": 0.35}, "Pd–C": {"least_angstrom": 2.16, "mean_angstrom": 3.13, "film_atoms": 17, "film_atoms_near_the_least": 3, "near_means_within_angstrom": 0.35}}, "in_the_top_angstrom_of_a_cell_of_the_bare_face": "4 Mo and 2 C", "area_angstrom2": 119.5, "film_principal_strains": [0.0605, 0.0108], "angle_as_laid_between_film_shortest_in_plane_bond_and_face_shortest_repeat_degrees": 9.3, "k_mesh": [3, 2, 1], "crystals": ["Mo₂C is indexed in Pbcn, with a = 4.718 Å, b = 6.040 Å, c = 5.197 Å, as DFT relaxed it. It started from the Materials Project's entry mp-1552, which PET-MAD relaxed first."], "structure_relaxed_by_PET_MAD": {"cell_angstrom": [[-7.664, 0.0, 0.0], [0.0, -15.592, 0.0], [0.0, 0.0, 29.481]], "elements": ["Mo", "Mo", "Mo", "Mo", "Mo", "Mo", "Mo", "Mo", "Mo", "Mo", "Mo", "Mo", "C", "C", "C", "C", "C", "C", "C", "C", "C", "C", "C", "C", "Mo", "Mo", "Mo", "Mo", "Mo", "Mo", "Mo", "Mo", "Mo", "Mo", "Mo", "Mo", "Mo", "Mo", "Mo", "Mo", "Mo", "Mo", "Mo", "Mo", "Mo", "Mo", "Mo", "Mo", "C", "C", "C", "C", "C", "C", "C", "C", "C", "C", "C", "C", "Mo", "Mo", "Mo", "Mo", "Mo", "Mo", "Mo", "Mo", "Mo", "Mo", "Mo", "Mo", "Mo", "Mo", "Mo", "Mo", "Mo", "Mo", "Mo", "Mo", "Mo", "Mo", "Mo", "Mo", "C", "C", "C", "C", "C", "C", "C", "C", "C", "C", "C", "C", "Mo", "Mo", "Mo", "Mo", "Mo", "Mo", "Mo", "Mo", "Mo", "Mo", "Mo", "Mo", "Pd", "Pd", "Pd", "Pd", "Pd", "Pd", "Pd", "Pd", "Pd", "Pd", "Pd", "Pd", "Pd", "Pd", "Pd", "Pd", "Pd", "Pd", "Pd", "Pd", "Pd", "Pd", "Pd", "Pd", "Pd", "Pd", "Pd", "Pd", "Pd", "Pd", "Pd", "Pd", "Pd", "Pd", "Pd", "Pd", "Pd", "Pd", "Pd", "Pd", "Pd", "Pd", "Pd", "Pd", "Pd", "Pd", "Pd", "Pd", "Pd", "Pd", "Pd", "Pd", "Pd", "Pd", "Pd", "Pd", "Pd", "Pd", "Pd", "Pd", "Pd", "Pd", "Pd", "Pd", "Pd", "Pd", "Pd", "Pd"], "positions_angstrom": [[-3.366, -8.186, 5.5], [-3.366, -2.988, 5.5], [-3.366, -13.383, 5.5], [-7.199, -10.007, 5.5], [-7.199, -4.809, 5.5], [-7.199, -15.204, 5.5], [-0.824, -7.283, 6.356], [-0.824, -2.085, 6.356], [-0.824, -12.48, 6.356], [-4.656, -5.712, 6.356], [-4.656, -0.514, 6.356], [-4.656, -10.909, 6.356], [-2.696, -6.386, 5.951], [-2.696, -1.188, 5.951], [-2.696, -11.583, 5.951], [-6.528, -6.607, 5.952], [-6.528, -1.41, 5.952], [-6.528, -11.805, 5.952], [-0.053, -9.089, 7.166], [-0.053, -3.892, 7.166], [-0.053, -14.287, 7.166], [-3.885, -9.102, 7.166], [-3.885, -3.905, 7.166], [-3.885, -14.3, 7.166], [-1.97, -10.02, 7.127], [-1.97, -4.823, 7.127], [-1.97, -15.218, 7.127], [-5.802, -8.171, 7.127], [-5.802, -2.974, 7.127], [-5.802, -13.369, 7.127], [-6.932, -5.63, 8.102], [-6.932, -0.432, 8.102], [-6.932, -10.827, 8.102], [-3.101, -7.365, 8.102], [-3.101, -2.167, 8.102], [-3.101, -12.562, 8.102], [-0.57, -8.189, 8.992], [-0.57, -2.992, 8.992], [-0.57, -13.386, 8.992], [-4.404, -10.002, 8.992], [-4.404, -4.805, 8.992], [-4.404, -15.2, 8.992], [-5.556, -7.382, 9.909], [-5.556, -2.185, 9.909], [-5.556, -12.58, 9.909], [-1.724, -5.612, 9.909], [-1.724, -0.414, 9.909], [-1.724, -10.809, 9.909], [-7.485, -6.497, 9.95], [-7.485, -1.299, 9.95], [-7.485, -11.694, 9.95], [-3.652, -6.497, 9.95], [-3.652, -1.299, 9.95], [-3.652, -11.694, 9.95], [-4.805, -9.097, 10.848], [-4.817, -3.897, 10.871], [-4.824, -14.294, 10.852], [-0.981, -9.104, 10.869], [-0.979, -3.896, 10.847], [-0.995, -14.293, 10.859], [-6.735, -9.991, 10.903], [-6.733, -4.797, 10.908], [-6.749, -15.191, 10.921], [-2.894, -8.195, 10.903], [-2.91, -3.004, 10.906], [-2.914, -13.396, 10.909], [-4.048, -5.59, 11.821], [-4.073, -0.391, 11.813], [-4.048, -10.783, 11.822], [-0.212, -7.416, 11.819], [-0.236, -2.205, 11.812], [-0.25, -12.6, 11.818], [-5.26, -8.177, 12.693], [-5.331, -3.034, 12.743], [-5.318, -13.399, 12.701], [-1.508, -9.965, 12.743], [-1.453, -4.804, 12.694], [-1.508, -15.16, 12.728], [-6.437, -5.543, 13.668], [-6.469, -0.362, 13.621], [-6.454, -10.754, 13.628], [-2.581, -7.415, 13.691], [-2.629, -2.238, 13.618], [-2.643, -12.59, 13.683], [-4.502, -6.455, 13.683], [-4.552, -1.283, 13.658], [-4.539, -11.653, 13.674], [-0.654, -6.542, 13.65], [-0.713, -1.304, 13.659], [-0.71, -11.715, 13.657], [-1.904, -8.972, 14.849], [-1.877, -3.863, 14.605], [-1.948, -14.174, 14.789], [-5.686, -9.126, 14.575], [-5.757, -3.977, 14.844], [-5.761, -14.367, 14.668], [-7.576, -8.285, 14.627], [-7.627, -3.045, 14.582], [-7.642, -13.487, 14.553], [-3.753, -9.916, 14.613], [-3.767, -4.712, 14.627], [-3.809, -15.116, 14.552], [-1.108, -5.531, 15.365], [-1.279, -0.386, 15.399], [-1.043, -10.72, 15.408], [-5.012, -7.428, 15.402], [-4.888, -2.257, 15.42], [-5.108, -12.616, 15.388], [-4.491, -8.699, 17.471], [-9.563, -7.83, 16.778], [-6.904, -6.84, 17.148], [-5.005, -11.311, 17.456], [-10.095, -10.609, 17.459], [-7.241, -9.567, 17.272], [-5.376, -14.216, 17.378], [-2.67, -13.298, 16.688], [-7.557, -12.319, 17.199], [-6.032, -16.864, 17.382], [-3.285, -16.119, 17.193], [-8.048, -14.98, 17.46], [-6.399, -19.684, 17.006], [-3.553, -18.843, 17.332], [-8.6, -17.824, 17.241], [-4.041, -21.501, 17.266], [-9.097, -20.559, 17.665], [-6.158, -8.309, 19.544], [-3.371, -7.391, 19.52], [-8.357, -6.57, 19.567], [-6.639, -11.056, 19.559], [-3.892, -10.163, 19.665], [-8.864, -9.251, 19.499], [-6.985, -13.785, 19.59], [-4.249, -12.932, 19.514], [-9.252, -12.072, 19.504], [-7.528, -16.57, 19.599], [-4.765, -15.706, 19.563], [-9.793, -14.757, 19.481], [-7.859, -19.298, 19.569], [-5.238, -18.44, 19.501], [-2.526, -17.51, 19.516], [-5.73, -21.175, 19.437], [-3.081, -20.257, 19.644], [-7.746, -8.008, 21.734], [-5.041, -7.091, 21.734], [-2.336, -6.174, 21.734], [-8.197, -10.76, 21.734], [-5.492, -9.843, 21.734], [-2.787, -8.926, 21.734], [-8.648, -13.512, 21.734], [-5.943, -12.594, 21.734], [-3.238, -11.677, 21.734], [-9.099, -16.263, 21.734], [-6.394, -15.346, 21.734], [-3.689, -14.429, 21.734], [-9.55, -19.015, 21.734], [-6.845, -18.098, 21.734], [-4.14, -17.18, 21.734], [-7.295, -20.849, 21.734], [-4.59, -19.932, 21.734], [-4.44, -8.62, 23.981], [-9.399, -7.703, 23.981], [-6.694, -6.785, 23.981], [-4.891, -11.371, 23.981], [-9.85, -10.454, 23.981], [-7.145, -9.537, 23.981], [-5.342, -14.123, 23.981], [-2.637, -13.206, 23.981], [-7.596, -12.289, 23.981], [-5.792, -16.875, 23.981], [-3.088, -15.957, 23.981], [-8.047, -15.04, 23.981], [-6.243, -19.626, 23.981], [-3.538, -18.709, 23.981], [-8.498, -17.792, 23.981], [-3.989, -21.461, 23.981], [-8.948, -20.543, 23.981]]}, "structure_relaxed_by_DFT": {"cell_angstrom": [[-7.664, 0.0, 0.0], [0.0, -15.592, 0.0], [0.0, 0.0, 29.481]], "elements": ["Mo", "Mo", "Mo", "Mo", "Mo", "Mo", "Mo", "Mo", "Mo", "Mo", "Mo", "Mo", "C", "C", "C", "C", "C", "C", "C", "C", "C", "C", "C", "C", "Mo", "Mo", "Mo", "Mo", "Mo", "Mo", "Mo", "Mo", "Mo", "Mo", "Mo", "Mo", "Mo", "Mo", "Mo", "Mo", "Mo", "Mo", "Mo", "Mo", "Mo", "Mo", "Mo", "Mo", "C", "C", "C", "C", "C", "C", "C", "C", "C", "C", "C", "C", "Mo", "Mo", "Mo", "Mo", "Mo", "Mo", "Mo", "Mo", "Mo", "Mo", "Mo", "Mo", "Mo", "Mo", "Mo", "Mo", "Mo", "Mo", "Mo", "Mo", "Mo", "Mo", "Mo", "Mo", "C", "C", "C", "C", "C", "C", "C", "C", "C", "C", "C", "C", "Mo", "Mo", "Mo", "Mo", "Mo", "Mo", "Mo", "Mo", "Mo", "Mo", "Mo", "Mo", "Pd", "Pd", "Pd", "Pd", "Pd", "Pd", "Pd", "Pd", "Pd", "Pd", "Pd", "Pd", "Pd", "Pd", "Pd", "Pd", "Pd", "Pd", "Pd", "Pd", "Pd", "Pd", "Pd", "Pd", "Pd", "Pd", "Pd", "Pd", "Pd", "Pd", "Pd", "Pd", "Pd", "Pd", "Pd", "Pd", "Pd", "Pd", "Pd", "Pd", "Pd", "Pd", "Pd", "Pd", "Pd", "Pd", "Pd", "Pd", "Pd", "Pd", "Pd", "Pd", "Pd", "Pd", "Pd", "Pd", "Pd", "Pd", "Pd", "Pd", "Pd", "Pd", "Pd", "Pd", "Pd", "Pd", "Pd", "Pd"], "positions_angstrom": [[-3.366, -8.186, 5.5], [-3.366, -2.988, 5.5], [-3.366, -13.383, 5.5], [-7.199, -10.007, 5.5], [-7.199, -4.809, 5.5], [-7.199, -15.204, 5.5], [-0.824, -7.283, 6.356], [-0.824, -2.085, 6.356], [-0.824, -12.48, 6.356], [-4.656, -5.712, 6.356], [-4.656, -0.514, 6.356], [-4.656, -10.909, 6.356], [-2.696, -6.386, 5.951], [-2.696, -1.188, 5.951], [-2.696, -11.583, 5.951], [-6.528, -6.607, 5.952], [-6.528, -1.41, 5.952], [-6.528, -11.805, 5.952], [-0.053, -9.089, 7.166], [-0.053, -3.892, 7.166], [-0.053, -14.287, 7.166], [-3.885, -9.102, 7.166], [-3.885, -3.905, 7.166], [-3.885, -14.3, 7.166], [-1.97, -10.02, 7.127], [-1.97, -4.823, 7.127], [-1.97, -15.218, 7.127], [-5.802, -8.171, 7.127], [-5.802, -2.974, 7.127], [-5.802, -13.369, 7.127], [-6.932, -5.63, 8.102], [-6.932, -0.432, 8.102], [-6.932, -10.827, 8.102], [-3.101, -7.365, 8.102], [-3.101, -2.167, 8.102], [-3.101, -12.562, 8.102], [-0.57, -8.189, 8.992], [-0.57, -2.992, 8.992], [-0.57, -13.386, 8.992], [-4.404, -10.002, 8.992], [-4.404, -4.805, 8.992], [-4.404, -15.2, 8.992], [-5.556, -7.382, 9.909], [-5.556, -2.185, 9.909], [-5.556, -12.58, 9.909], [-1.724, -5.612, 9.909], [-1.724, -0.414, 9.909], [-1.724, -10.809, 9.909], [-7.485, -6.497, 9.95], [-7.485, -1.299, 9.95], [-7.485, -11.694, 9.95], [-3.652, -6.497, 9.95], [-3.652, -1.299, 9.95], [-3.652, -11.694, 9.95], [-4.806, -9.101, 10.864], [-4.812, -3.904, 10.877], [-4.815, -14.298, 10.862], [-0.978, -9.095, 10.88], [-0.978, -3.894, 10.864], [-0.986, -14.29, 10.866], [-6.742, -9.975, 10.884], [-6.742, -4.78, 10.892], [-6.75, -15.174, 10.895], [-2.906, -8.213, 10.883], [-2.914, -3.013, 10.888], [-2.914, -13.41, 10.885], [-4.061, -5.609, 11.817], [-4.079, -0.404, 11.811], [-4.062, -10.8, 11.817], [-0.228, -7.392, 11.812], [-0.237, -2.194, 11.811], [-0.254, -12.584, 11.809], [-5.308, -8.165, 12.69], [-5.35, -3.008, 12.718], [-5.346, -13.382, 12.69], [-1.531, -9.99, 12.721], [-1.492, -4.823, 12.692], [-1.529, -15.187, 12.703], [-6.496, -5.534, 13.674], [-6.505, -0.352, 13.617], [-6.489, -10.746, 13.606], [-2.646, -7.423, 13.701], [-2.669, -2.249, 13.606], [-2.682, -12.607, 13.67], [-4.556, -6.438, 13.664], [-4.58, -1.273, 13.651], [-4.57, -11.636, 13.666], [-0.708, -6.548, 13.642], [-0.748, -1.324, 13.639], [-0.739, -11.723, 13.646], [-1.935, -9.036, 14.776], [-1.927, -3.893, 14.612], [-1.974, -14.224, 14.749], [-5.758, -9.113, 14.599], [-5.791, -3.922, 14.772], [-5.798, -14.328, 14.643], [-7.642, -8.272, 14.62], [-7.693, -3.048, 14.597], [-7.693, -13.475, 14.574], [-3.831, -9.916, 14.634], [-3.829, -4.708, 14.618], [-3.859, -15.116, 14.56], [-1.18, -5.577, 15.385], [-1.262, -0.41, 15.387], [-1.086, -10.754, 15.407], [-5.053, -7.411, 15.385], [-4.946, -2.214, 15.423], [-5.099, -12.605, 15.39], [-4.433, -8.721, 17.396], [-9.557, -7.876, 16.73], [-6.929, -6.839, 17.096], [-5.013, -11.294, 17.426], [-10.111, -10.692, 17.434], [-7.224, -9.575, 17.205], [-5.333, -14.243, 17.333], [-2.624, -13.345, 16.616], [-7.523, -12.34, 17.14], [-6.009, -16.869, 17.392], [-3.278, -16.172, 17.131], [-8.0, -14.989, 17.405], [-6.369, -19.726, 16.951], [-3.525, -18.874, 17.253], [-8.566, -17.835, 17.211], [-3.984, -21.533, 17.196], [-9.037, -20.532, 17.659], [-6.135, -8.335, 19.46], [-3.36, -7.406, 19.47], [-8.346, -6.609, 19.51], [-6.635, -11.073, 19.495], [-3.874, -10.163, 19.609], [-8.859, -9.267, 19.411], [-6.94, -13.803, 19.523], [-4.216, -12.935, 19.447], [-9.223, -12.102, 19.454], [-7.527, -16.573, 19.548], [-4.728, -15.719, 19.508], [-9.773, -14.773, 19.398], [-7.805, -19.293, 19.519], [-5.212, -18.472, 19.434], [-2.512, -17.54, 19.452], [-5.72, -21.204, 19.358], [-3.082, -20.287, 19.564], [-7.71, -8.02, 21.657], [-5.004, -7.102, 21.657], [-2.299, -6.185, 21.657], [-8.16, -10.771, 21.657], [-5.455, -9.854, 21.657], [-2.75, -8.937, 21.657], [-8.611, -13.523, 21.657], [-5.906, -12.606, 21.657], [-3.201, -11.689, 21.657], [-9.062, -16.275, 21.657], [-6.357, -15.357, 21.657], [-3.652, -14.44, 21.657], [-9.513, -19.026, 21.657], [-6.808, -18.109, 21.657], [-4.103, -17.192, 21.657], [-7.259, -20.861, 21.657], [-4.554, -19.943, 21.657], [-4.403, -8.631, 23.904], [-9.362, -7.714, 23.904], [-6.657, -6.797, 23.904], [-4.854, -11.383, 23.904], [-9.813, -10.466, 23.904], [-7.108, -9.548, 23.904], [-5.305, -14.134, 23.904], [-2.6, -13.217, 23.904], [-7.559, -12.3, 23.904], [-5.756, -16.886, 23.904], [-3.051, -15.969, 23.904], [-8.01, -15.052, 23.904], [-6.207, -19.638, 23.904], [-3.502, -18.72, 23.904], [-8.461, -17.803, 23.904], [-3.952, -21.472, 23.904], [-8.912, -20.555, 23.904]]}, "work_of_adhesion_is_capped": "The calculated work to part is larger than the metal's own work of cohesion, so the work of adhesion is the latter. The work to part is the interface's, and a margin of under about 0.1 J/m² doesn't settle which would break first.", "run_times": ["search of a film's placings with PET-MAD (176 atoms): 151 s on 16 vCPUs (AMD EPYC).", "r²SCAN+rVV10 relaxation of a slab, 5 runs (68 to 176 atoms): 52 to 1,056 s each on 16 vCPUs (AMD EPYC, Intel Xeon)."]}